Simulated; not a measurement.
{"formula": "MgSiO3", "space_group": "C2/c", "property": "point defect", "of": {"defect": "interstitial Si"}, "method": {"name": "DD-RSH-CAM supercell at one k-point, with the atoms held where r²SCAN left them after a search in PBEsol, and corrected for its size", "program": "VASP 6.6.1, with our DFT code for the band gap and the permittivities, and pydefect 0.10.1 for the correction", "known_error": "This sort of defect wasn't checked systematically, but donors' levels deeper than 0.1 eV were 0.4 eV from measured ones on average, and anion vacancies' 0.2 eV."}, "notes": ["Charges from +4 to 0 were calculated, in a supercell of 80 atoms whose images lie 10.1 Å apart. There, at one mean-value k-point, away from Γ, VASP relaxed 19 defect structures with PBEsol, and then, with r²SCAN, the best at each charge that the defect held. A relaxation stops, often at its first step in the second functional, once it is predicted to gain under 4 meV more in the first or 8 meV in the second, and that gain is counted. One that runs out of steps may have up to 50 meV left. The size correction (after Kumagai and Oba) uses a static permittivity of 6.0 to 7.0 by axis.", "Only its likeliest places were calculated, so a lower one may have been missed. Only the nearest neighbours are listed, so longer bonds may be left out.", "In our tests on nine oxides of Zn, Cd or main-group metals, DD-RSH-CAM's gap was always wider than the measured one, by 0.7 eV on average. So this gap may be too wide, and levels may lie nearer one edge or both than is given.", "The remaining notes are on the crystal's structure and ground state.", "The gap in r²SCAN is typically 20 to 30% too narrow, by our tests."], "caution": "Some of these results are doubtful; see the notes after them.", "values": {"host_band_gap_eV": 9.08, "stable_charges": [4, 2, 0], "further_charges_may_be_stable": true, "transition_levels": [{"charges": "+4/+2", "above_valence_band_eV": 4.2, "below_conduction_band_eV": 4.88}, {"charges": "+2/0", "above_valence_band_eV": 6.08, "below_conduction_band_eV": 3.0}]}, "structure": {"cell": {"a": 10.064, "b": 8.719, "c": 5.309, "beta": 112.5}, "sites": [["Mg", "4e", 0, 0.0976, 0.25], ["Mg", "4e", 0, 0.7378, 0.25], ["Si", "8f", 0.2081, 0.4097, 0.2039], ["O", "8f", 0.1183, 0.0931, 0.6647], ["O", "8f", 0.1222, 0.2521, 0.1579], ["O", "8f", 0.1513, 0.4709, 0.8827]], "relaxed_in": "r²SCAN", "starting_structure": "a calculated one from the Materials Project"}, "ground_state": {"method": "r²SCAN", "program": "our DFT code", "energy_above_hull_meV_per_atom": 7, "magnetic_order": "none"}, "notes_on_the_results": {"notes": ["VASP then ran DD-RSH-CAM on five of the defect's structures and on the perfect cell, with the atoms held. Those are the states that were stable in r²SCAN or might become so, and the hybrid hasn't tested any other charge. The valence-band top is the perfect cell's highest level, moved by r²SCAN's step from its k-point to the true top, and the gap of 9.1 eV is DD-RSH-CAM's by our DFT code. DD-RSH-CAM's share of exact exchange falls from 100% at short range to 37% at long range, which is the inverse of the crystal's electronic permittivity, and is half way between at 0.3 Å.", "As the Fermi level rises through the gap, the defect's charge goes from +4 to +2, then 0. (+4/+2) lies 4.20 eV above the valence-band top and 4.88 eV below the conduction-band bottom. It takes more than one electron at once, but there the charge +3 lies 0.01 eV higher, so near that a negative U isn't shown. (+2/0) lies 6.08 eV above the valence-band top and 3.00 eV below the conduction-band bottom. It takes more than one electron at once (negative U), and there the charge +1 lies 0.24 eV higher. No negative state was found to be stable in the gap.", "Counting from the valence-band top, the study from r²SCAN's energies, in HSE06's gap of 6.6 eV, has (+4/+3) at 2.33 eV; (+3/+2) at 2.40 eV; (+2/0) at 4.34 eV. That puts (+4/+3) 4.25 eV, (+3/+2) 4.18 eV and (+2/0) 2.24 eV below HSE06's conduction-band bottom.", "At a charge of +2, it has 3 O at 1.75 to 1.84 Å, and one Mg atom has moved 1.8 Å away from it. At a charge of 0, it has 2 O at 1.83 Å, and one O atom has moved 1.0 Å away from it. At a charge of +4, it has 5 O at 1.67 to 1.86 Å, and one Mg atom has moved 1.9 Å away from it.", "At a charge of +3, DD-RSH-CAM leaves a force of 0.9 eV/Å, net of any in the perfect cell, on an atom of a localised state that misses being stable by 0.01 eV, so that state might gain up to some tenths of an eV by relaxing.", "At a charge of +2 at least one starting structure didn't settle, or rearranged the whole cell, and is left out. No run was made at a negative charge, since the search stops where PBEsol shows no level of the defect's own for more electrons, so such a state isn't ruled out.", "The remaining notes are on the crystal's structure and ground state.", "The crystal lies 7 meV per atom above another structure of this formula, a measured one (COD 1548551) in space group P2_1/c."]}, "run_times": {"this_property": ["Our DFT code, r²SCAN DFPT permittivity and Born charges with their ground state (20 atoms, 45 k-points, further k-points of its own for the field's response): 19 s on 4 vCPUs (AMD EPYC 9R45).", "Our DFT code, RPA@r²SCAN dielectric matrix at one q-point with its ground state (20 atoms, 3 k-points, 898 empty bands, 150 eV screening cutoff): 15 s on 16 vCPUs (AMD EPYC).", "Our DFT code, DD-RSH-CAM single point (20 atoms, 30 k-points): 56 s on 16 vCPUs (AMD EPYC).", "Our DFT code, DD-RSH-CAM's screened stand-in single point with band energies (20 atoms, 30 k-points, bands at 1 k-point): 64 s on 16 vCPUs (AMD EPYC).", "Our DFT code, r²SCAN single point (20 atoms, 45 k-points): 10 s on 4 vCPUs (AMD EPYC 7R43).", "Our DFT code, HSE06 single point with band energies (20 atoms, 30 k-points, bands at 1 k-point): 41 s on 16 vCPUs (AMD EPYC).", "Our DFT code, r²SCAN single point with band energies (20 atoms, 100 k-points, bands at 4 k-points): 12 s on 4 vCPUs (AMD EPYC).", "Our DFT code, r²SCAN DFPT Γ-point phonons, permittivity and Born charges with their ground state (20 atoms, 45 k-points, further k-points of its own for the field's response): 2.0 min on 4 vCPUs (Intel Xeon Platinum 8488C).", "pydefect, finite-size charge corrections, 22 runs: 2 to 3 s each on 4 vCPUs, summing to 55 s.", "Its runs, timed or not, include those on the perfect crystal, and the semilocal search for the defect's structures."]}}